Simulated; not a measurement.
{"formula": "Sc2I3", "space_group": "C2/m", "property": "relaxed structure and formation energy", "method": {"name": "r²SCAN+rVV10", "program": "our DFT code", "known_error": "On crystals of molecules or chains in our tests, it missed measured formation enthalpies by 0.07 eV per atom and volumes by 3% on average. Its competing phases and elements may have used any of our builds. Put on one zero, their energies agreed within 0.13 meV per atom in nine of ten, but about one magnetic run in fifty ended in another state."}, "notes": ["The values with spin–orbit coupling rest on a further run, with no atom moved. All the others leave it out. In our tests on six compounds, our DFT code and VASP differed by 0.01 eV per atom on average in the coupling's effect on the formation energy.", "The hull is built from a list of measured and predicted phases of these elements, in the same method. Most of those were relaxed by a learned potential and then loosely by DFT, which in a few left the potential's cell as it was.", "In our tests the cohesive energies of 22 transition metals missed by 0.4 eV per atom on average, and a compound carries its elements' errors in proportion.", "A label such as Sc1 counts that element's sites, in the structure's order.", "The formation energy is relative to hcp Sc (ferromagnetic in r²SCAN+rVV10, unlike the real metal; the moments lower that metal by about 40 meV per Sc atom) and solid I₂.", "Our list of phases has no other structure of this formula, so none was compared."], "caution": "Some of these results are doubtful; see the notes after them.", "structure": {"cell": {"a": 18.263, "b": 3.86, "c": 10.401, "beta": 110.78}, "sites": [["Sc", "4i", 0.0734, 0, 0.2361], ["Sc", "4i", 0.4253, 0, 0.0316], ["I", "4i", 0.0794, 0, 0.7497], ["I", "4i", 0.1995, 0, 0.1343], ["I", "4i", 0.3604, 0, 0.5502]], "relaxed_in": "r²SCAN+rVV10", "before_relaxation": {"source": "a calculated one from the Alexandria database", "space_group": "C2/m", "cell": {"a": 19.804, "b": 3.88, "c": 10.954, "beta": 111.77}, "sites": [["Sc", "4i", 0.0693, 0, 0.2288], ["Sc", "4i", 0.4306, 0, 0.0281], ["I", "4i", 0.0738, 0, 0.7629], ["I", "4i", 0.186, 0, 0.1329], ["I", "4i", 0.3679, 0, 0.5651]]}}, "values": {"formation_energy_eV_per_atom": -1.177, "energy_above_hull_meV_per_atom": 1, "cohesive_energy_eV_per_atom": 3.73, "band_gap_eV": 0.5, "gap_is_direct": false, "least_direct_gap_eV": 0.81, "density_g_per_cm3": 4.56, "volume_Å3_per_atom": 34.28, "magnetic_order": "none", "formation_energy_with_spin_orbit_eV_per_atom": -1.161, "band_gap_with_spin_orbit_eV": 0.5, "least_direct_gap_with_spin_orbit_eV": 0.81, "dimensions_of_bonding": 1, "is_polar": false, "nearest_neighbours_Å": {"Sc–I": 2.85}, "neighbours": {"Sc1": "4 I (2 at 2.85 and 2 at 2.87 Å) and 4 Sc (2 at 3.39 and 2 at 3.40 Å)", "Sc2": "4 I (2 at 3.01 and 2 at 3.02 Å) and 5 Sc (1 at 3.03, 2 at 3.39 and 2 at 3.40 Å)", "I1": "3 Sc (1 at 2.85 and 2 at 3.01 Å)", "I2": "3 Sc (1 at 2.85 and 2 at 3.02 Å)", "I3": "2 Sc at 2.87 Å (85° apart)"}, "lowest_mixture_of_other_formulas": [{"formula": "Sc12I25", "space_group": "P-1", "share_of_atoms": 0.888, "formation_energy_eV_per_atom": -1.326, "structure_is_from": "the Materials Project"}, {"formula": "Sc", "share_of_atoms": 0.112}], "energy_above_that_mixture_meV_per_atom": 1}, "notes_on_the_results": {"notes": ["DFT reaches this structure both by itself and after a learned potential has taken the relaxation's first steps. No distortion of lower symmetry was looked for, except any that an order of spins or orbitals brings, so the crystal may be unstable against one.", "With a gap as narrow as this crystal's, r²SCAN+rVV10 can put the wrong valley lowest, as it does in Ge.", "Through its 4 I, Sc1 shares corners with 6 Sc (Sc–I–Sc 71 to 85°). Through its 4 I, Sc2 shares edges with 2 Sc, and corners with 4 Sc (Sc–I–Sc 71°).", "The strongest bonds, judged by their lengths, form chains, and the shortest contact between those is I–I at 4.14 Å.", "No moments survive from a start with parallel spins.", "The band gap is indirect, from Γ to a point near k = (0.04, 0.45, 0.47). The least direct gap lies at a point near k = (0.26, 0, −0.32). Here k is in the reciprocal axes of the conventional cell.", "At its size, the gap in r²SCAN+rVV10 is typically 20 to 40% too narrow, by our tests, and can be under half the real one."]}, "run_times": {"relaxation_and_ground_state": ["The learned potential PET-MAD, first guess at the structure, which DFT may not use (10 atoms): 12 s on 4 vCPUs (Intel Xeon).", "Our DFT code, r²SCAN+rVV10 single point, 3 runs (10 atoms): from 13 s (40 k-points) to 30 s (24 k-points, spin-polarised) on 4 vCPUs (Intel Xeon), summing to 67 s.", "Our DFT code, r²SCAN+rVV10 single point, 2 runs (10 atoms, 160 k-points): 8 to 13 s each on 16 vCPUs (Intel Xeon).", "Our DFT code, r²SCAN+rVV10 relaxation, 4 runs (10 atoms): from 7 s (36 k-points, 4 steps) to 23 s (60 k-points, 7 steps) on 16 vCPUs (Intel Xeon), summing to 46 s.", "Our DFT code, r²SCAN+rVV10 single point with band energies, 3 runs (10 atoms, 81 k-points): from 9 s (bands at 32 k-points) to 17 s (bands at 139 k-points) on 16 vCPUs (Intel Xeon), summing to 38 s.", "Our DFT code, r²SCAN+rVV10+SOC single point with band energies (10 atoms, 40 k-points, bands at 13 k-points): 20 s on 16 vCPUs (Intel Xeon).", "Together these used 39 vCPU-minutes."]}}